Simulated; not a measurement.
{"series": "Monolayers of α-In₂Se₃'s type, with S–Al–Se–Al–X from the bottom", "what_changes": "the element X", "about": "These values are gathered from the members' own records, and the series may have further members that aren't given here. A pair of members is compared in the methods that have both. The methods disagree on it if two put it in opposite orders, each by more than any stated margin, and it's otherwise too close to tell if one is within that margin. Signs are counted likewise. A percentage is null where the mean size is within the margin. Agreement between methods doesn't show that they're right.", "quantities": [{"quantity": "the size of the polarisation, in pC/m", "methods_and_checks": ["Plane-wave PAW DFT in VASP, for free-standing layers with static nuclei, each in its method's own structure. Any values in HSE06 or the RPA are instead single points on the r²SCAN+rVV10 structures. Each layer's type of structure is assumed, and it may never have been made in that form. The cell is hexagonal, with 5 atoms. In the polar form the planes are stacked as AbBcA from the bottom, so that the lower metal is fourfold and the upper one sixfold, and reversal swaps those. The polar shift is the middle anion's height over the metals' mean. A metal counts as sixfold if its second distance to that anion is under 1.38 times its first, unless both metals' are over 1.3 times and they have slid over 0.3 of the lattice constant from the stacking AbCaB. The barrier is the top of the path over the polar form, with that form's lattice held. Polarisations, energies and gaps weren't checked against measurements. r²SCAN+rVV10's polar displacements are 21% off those measured in bulk crystals."], "members": [{"member": "Al₂SSe₂ (S–Al–Se–Al–Se from the bottom)", "note": "In r²SCAN+rVV10, r²SCAN, PBEsol and LDA another form lies lower. Its two polarities differ, and r²SCAN+rVV10's barrier back is 90 meV. In PBEsol and LDA its energies are single points with 18×18 k-points, which is finer than in most cases.", "r²SCAN+rVV10": 17.94, "r²SCAN": 17.88, "PBEsol": 15.94, "LDA": 16.31, "HSE06": 17.95}, {"member": "Al₂S₂Se (S–Al–Se–Al–S from the bottom)", "note": "In r²SCAN+rVV10, r²SCAN, PBEsol and LDA another form lies lower. In PBEsol and LDA its path has a deeper well, and so a climb that is greater than the barrier.", "r²SCAN+rVV10": 19.16, "r²SCAN": 19.12, "PBEsol": 17.52, "LDA": 17.75, "HSE06": 19.28}], "agreement": {"margin": 0.1, "all methods": {"on_each_member's_sign": {"agree": 2, "disagree": 0}, "on_each_pair's_order": {"agree": 1, "disagree": 0}}, "r²SCAN against r²SCAN+rVV10": {"on_each_member's_sign": {"agree": 2, "disagree": 0}, "on_each_pair's_order": {"agree": 1, "disagree": 0}, "mean_difference": -0.05, "mean_absolute_difference_as_percent_of_the_mean_size": 0.3, "mean_absolute_difference_in_changes_between_members_as_percent_of_their_mean_size": 1.6}, "PBEsol against r²SCAN+rVV10": {"on_each_member's_sign": {"agree": 2, "disagree": 0}, "on_each_pair's_order": {"agree": 1, "disagree": 0}, "mean_difference": -1.82, "mean_absolute_difference_as_percent_of_the_mean_size": 9.8, "mean_absolute_difference_in_changes_between_members_as_percent_of_their_mean_size": 29.5}, "LDA against r²SCAN+rVV10": {"on_each_member's_sign": {"agree": 2, "disagree": 0}, "on_each_pair's_order": {"agree": 1, "disagree": 0}, "mean_difference": -1.52, "mean_absolute_difference_as_percent_of_the_mean_size": 8.2, "mean_absolute_difference_in_changes_between_members_as_percent_of_their_mean_size": 18.0}, "HSE06 against r²SCAN+rVV10": {"on_each_member's_sign": {"agree": 2, "disagree": 0}, "on_each_pair's_order": {"agree": 1, "disagree": 0}, "mean_difference": 0.065, "mean_absolute_difference_as_percent_of_the_mean_size": 0.4, "mean_absolute_difference_in_changes_between_members_as_percent_of_their_mean_size": 9.0}}}, {"quantity": "the barrier to uniform reversal with the lattice held, in meV per cell", "methods_and_checks": ["Plane-wave PAW DFT in VASP, for free-standing layers with static nuclei, each in its method's own structure. Any values in HSE06 or the RPA are instead single points on the r²SCAN+rVV10 structures. Each layer's type of structure is assumed, and it may never have been made in that form. The cell is hexagonal, with 5 atoms. In the polar form the planes are stacked as AbBcA from the bottom, so that the lower metal is fourfold and the upper one sixfold, and reversal swaps those. The polar shift is the middle anion's height over the metals' mean. A metal counts as sixfold if its second distance to that anion is under 1.38 times its first, unless both metals' are over 1.3 times and they have slid over 0.3 of the lattice constant from the stacking AbCaB. The barrier is the top of the path over the polar form, with that form's lattice held. Polarisations, energies and gaps weren't checked against measurements. r²SCAN+rVV10's polar displacements are 21% off those measured in bulk crystals."], "members": [{"member": "Al₂SSe₂ (S–Al–Se–Al–Se from the bottom)", "note": "In r²SCAN+rVV10, r²SCAN, PBEsol and LDA another form lies lower. Its two polarities differ, and r²SCAN+rVV10's barrier back is 90 meV. In PBEsol and LDA its energies are single points with 18×18 k-points, which is finer than in most cases.", "r²SCAN+rVV10": 147.2, "r²SCAN": 163.11, "PBEsol": 99.17, "LDA": 99.13, "HSE06": 139.57}, {"member": "Al₂S₂Se (S–Al–Se–Al–S from the bottom)", "note": "In r²SCAN+rVV10, r²SCAN, PBEsol and LDA another form lies lower. In PBEsol and LDA its path has a deeper well, and so a climb that is greater than the barrier.", "r²SCAN+rVV10": 80.29, "r²SCAN": 94.36, "PBEsol": 36.8, "LDA": 37.16, "HSE06": 71.78}], "agreement": {"margin": 0.5, "all methods": {"on_each_member's_sign": {"agree": 2, "disagree": 0}, "on_each_pair's_order": {"agree": 1, "disagree": 0}}, "r²SCAN against r²SCAN+rVV10": {"on_each_member's_sign": {"agree": 2, "disagree": 0}, "on_each_pair's_order": {"agree": 1, "disagree": 0}, "mean_difference": 15.0, "mean_absolute_difference_as_percent_of_the_mean_size": 13.2, "mean_absolute_difference_in_changes_between_members_as_percent_of_their_mean_size": 2.7}, "PBEsol against r²SCAN+rVV10": {"on_each_member's_sign": {"agree": 2, "disagree": 0}, "on_each_pair's_order": {"agree": 1, "disagree": 0}, "mean_difference": -45.8, "mean_absolute_difference_as_percent_of_the_mean_size": 40.2, "mean_absolute_difference_in_changes_between_members_as_percent_of_their_mean_size": 6.8}, "LDA against r²SCAN+rVV10": {"on_each_member's_sign": {"agree": 2, "disagree": 0}, "on_each_pair's_order": {"agree": 1, "disagree": 0}, "mean_difference": -45.6, "mean_absolute_difference_as_percent_of_the_mean_size": 40.1, "mean_absolute_difference_in_changes_between_members_as_percent_of_their_mean_size": 7.4}, "HSE06 against r²SCAN+rVV10": {"on_each_member's_sign": {"agree": 2, "disagree": 0}, "on_each_pair's_order": {"agree": 1, "disagree": 0}, "mean_difference": -8.07, "mean_absolute_difference_as_percent_of_the_mean_size": 7.1, "mean_absolute_difference_in_changes_between_members_as_percent_of_their_mean_size": 1.3}}}, {"quantity": "the energy with sixfold metals and the middle anion centred (AbCaB) over the polar form's, on that form's lattice, in meV per cell", "methods_and_checks": ["Plane-wave PAW DFT in VASP, for free-standing layers with static nuclei, each in its method's own structure. Any values in HSE06 or the RPA are instead single points on the r²SCAN+rVV10 structures. Each layer's type of structure is assumed, and it may never have been made in that form. The cell is hexagonal, with 5 atoms. In the polar form the planes are stacked as AbBcA from the bottom, so that the lower metal is fourfold and the upper one sixfold, and reversal swaps those. The polar shift is the middle anion's height over the metals' mean. A metal counts as sixfold if its second distance to that anion is under 1.38 times its first, unless both metals' are over 1.3 times and they have slid over 0.3 of the lattice constant from the stacking AbCaB. The barrier is the top of the path over the polar form, with that form's lattice held. Polarisations, energies and gaps weren't checked against measurements. r²SCAN+rVV10's polar displacements are 21% off those measured in bulk crystals."], "members": [{"member": "Al₂SSe₂ (S–Al–Se–Al–Se from the bottom)", "note": "In r²SCAN+rVV10, r²SCAN, PBEsol and LDA another form lies lower. Its two polarities differ, and r²SCAN+rVV10's barrier back is 90 meV. In PBEsol and LDA its energies are single points with 18×18 k-points, which is finer than in most cases.", "r²SCAN+rVV10": 224.3, "r²SCAN": 265.51, "PBEsol": 58.18, "LDA": 54.16, "HSE06": 227.92}, {"member": "Al₂S₂Se (S–Al–Se–Al–S from the bottom)", "note": "In r²SCAN+rVV10, r²SCAN, PBEsol and LDA another form lies lower. In PBEsol and LDA its path has a deeper well, and so a climb that is greater than the barrier.", "r²SCAN+rVV10": 109.91, "r²SCAN": 149.02, "PBEsol": -48.52, "LDA": -51.28, "HSE06": 109.77}], "agreement": {"margin": 0.5, "all methods": {"on_each_member's_sign": {"agree": 1, "disagree": 1}, "on_each_pair's_order": {"agree": 1, "disagree": 0}}, "r²SCAN against r²SCAN+rVV10": {"on_each_member's_sign": {"agree": 2, "disagree": 0}, "on_each_pair's_order": {"agree": 1, "disagree": 0}, "mean_difference": 40.2, "mean_absolute_difference_as_percent_of_the_mean_size": 24.0, "mean_absolute_difference_in_changes_between_members_as_percent_of_their_mean_size": 1.8}, "PBEsol against r²SCAN+rVV10": {"on_each_member's_sign": {"agree": 1, "disagree": 1}, "on_each_pair's_order": {"agree": 1, "disagree": 0}, "mean_difference": -162.0, "mean_absolute_difference_as_percent_of_the_mean_size": 97.1, "mean_absolute_difference_in_changes_between_members_as_percent_of_their_mean_size": 6.7}, "LDA against r²SCAN+rVV10": {"on_each_member's_sign": {"agree": 1, "disagree": 1}, "on_each_pair's_order": {"agree": 1, "disagree": 0}, "mean_difference": -166.0, "mean_absolute_difference_as_percent_of_the_mean_size": 99.1, "mean_absolute_difference_in_changes_between_members_as_percent_of_their_mean_size": 7.8}, "HSE06 against r²SCAN+rVV10": {"on_each_member's_sign": {"agree": 2, "disagree": 0}, "on_each_pair's_order": {"agree": 1, "disagree": 0}, "mean_difference": 1.74, "mean_absolute_difference_as_percent_of_the_mean_size": 1.1, "mean_absolute_difference_in_changes_between_members_as_percent_of_their_mean_size": 3.3}}}, {"quantity": "the polar shift, in Å", "methods_and_checks": ["Plane-wave PAW DFT in VASP, for free-standing layers with static nuclei, each in its method's own structure. Any values in HSE06 or the RPA are instead single points on the r²SCAN+rVV10 structures. Each layer's type of structure is assumed, and it may never have been made in that form. The cell is hexagonal, with 5 atoms. In the polar form the planes are stacked as AbBcA from the bottom, so that the lower metal is fourfold and the upper one sixfold, and reversal swaps those. The polar shift is the middle anion's height over the metals' mean. A metal counts as sixfold if its second distance to that anion is under 1.38 times its first, unless both metals' are over 1.3 times and they have slid over 0.3 of the lattice constant from the stacking AbCaB. The barrier is the top of the path over the polar form, with that form's lattice held. Polarisations, energies and gaps weren't checked against measurements. r²SCAN+rVV10's polar displacements are 21% off those measured in bulk crystals."], "members": [{"member": "Al₂SSe₂ (S–Al–Se–Al–Se from the bottom)", "note": "In r²SCAN+rVV10, r²SCAN, PBEsol and LDA another form lies lower. Its two polarities differ, and r²SCAN+rVV10's barrier back is 90 meV. In PBEsol and LDA its energies are single points with 18×18 k-points, which is finer than in most cases.", "r²SCAN+rVV10": 0.349, "r²SCAN": 0.349, "PBEsol": 0.366, "LDA": 0.364}, {"member": "Al₂S₂Se (S–Al–Se–Al–S from the bottom)", "note": "In r²SCAN+rVV10, r²SCAN, PBEsol and LDA another form lies lower. In PBEsol and LDA its path has a deeper well, and so a climb that is greater than the barrier.", "r²SCAN+rVV10": 0.331, "r²SCAN": 0.331, "PBEsol": 0.347, "LDA": 0.345}], "agreement": {"margin": 0.01, "all methods": {"on_each_member's_sign": {"agree": 2, "disagree": 0}, "on_each_pair's_order": {"agree": 1, "disagree": 0}}, "r²SCAN against r²SCAN+rVV10": {"on_each_member's_sign": {"agree": 2, "disagree": 0}, "on_each_pair's_order": {"agree": 1, "disagree": 0}, "mean_difference": 0.0, "mean_absolute_difference_as_percent_of_the_mean_size": 0.0, "mean_absolute_difference_in_changes_between_members_as_percent_of_their_mean_size": 0.0}, "PBEsol against r²SCAN+rVV10": {"on_each_member's_sign": {"agree": 2, "disagree": 0}, "on_each_pair's_order": {"agree": 1, "disagree": 0}, "mean_difference": 0.0165, "mean_absolute_difference_as_percent_of_the_mean_size": 4.9, "mean_absolute_difference_in_changes_between_members_as_percent_of_their_mean_size": 5.6}, "LDA against r²SCAN+rVV10": {"on_each_member's_sign": {"agree": 2, "disagree": 0}, "on_each_pair's_order": {"agree": 1, "disagree": 0}, "mean_difference": 0.0145, "mean_absolute_difference_as_percent_of_the_mean_size": 4.3, "mean_absolute_difference_in_changes_between_members_as_percent_of_their_mean_size": 5.6}}}, {"quantity": "the gap, in eV", "methods_and_checks": ["Plane-wave PAW DFT in VASP, for free-standing layers with static nuclei, each in its method's own structure. Any values in HSE06 or the RPA are instead single points on the r²SCAN+rVV10 structures. Each layer's type of structure is assumed, and it may never have been made in that form. The cell is hexagonal, with 5 atoms. In the polar form the planes are stacked as AbBcA from the bottom, so that the lower metal is fourfold and the upper one sixfold, and reversal swaps those. The polar shift is the middle anion's height over the metals' mean. A metal counts as sixfold if its second distance to that anion is under 1.38 times its first, unless both metals' are over 1.3 times and they have slid over 0.3 of the lattice constant from the stacking AbCaB. The barrier is the top of the path over the polar form, with that form's lattice held. Polarisations, energies and gaps weren't checked against measurements. r²SCAN+rVV10's polar displacements are 21% off those measured in bulk crystals."], "members": [{"member": "Al₂SSe₂ (S–Al–Se–Al–Se from the bottom)", "note": "In r²SCAN+rVV10, r²SCAN, PBEsol and LDA another form lies lower. Its two polarities differ, and r²SCAN+rVV10's barrier back is 90 meV. In PBEsol and LDA its energies are single points with 18×18 k-points, which is finer than in most cases.", "r²SCAN+rVV10": 1.577, "r²SCAN": 1.624, "PBEsol": 1.126, "PBEsol with spin–orbit coupling": 1.03, "LDA": 1.059, "HSE06": 1.983}, {"member": "Al₂S₂Se (S–Al–Se–Al–S from the bottom)", "note": "In r²SCAN+rVV10, r²SCAN, PBEsol and LDA another form lies lower. In PBEsol and LDA its path has a deeper well, and so a climb that is greater than the barrier.", "r²SCAN+rVV10": 1.781, "r²SCAN": 1.816, "PBEsol": 1.342, "PBEsol with spin–orbit coupling": 1.211, "LDA": 1.289, "HSE06": 2.191}], "agreement": {"margin": 0.02, "all methods": {"on_each_member's_sign": {"agree": 2, "disagree": 0}, "on_each_pair's_order": {"agree": 1, "disagree": 0}}, "r²SCAN against r²SCAN+rVV10": {"on_each_member's_sign": {"agree": 2, "disagree": 0}, "on_each_pair's_order": {"agree": 1, "disagree": 0}, "mean_difference": 0.041, "mean_absolute_difference_as_percent_of_the_mean_size": 2.4, "mean_absolute_difference_in_changes_between_members_as_percent_of_their_mean_size": 5.9}, "PBEsol against r²SCAN+rVV10": {"on_each_member's_sign": {"agree": 2, "disagree": 0}, "on_each_pair's_order": {"agree": 1, "disagree": 0}, "mean_difference": -0.445, "mean_absolute_difference_as_percent_of_the_mean_size": 26.5, "mean_absolute_difference_in_changes_between_members_as_percent_of_their_mean_size": 5.9}, "PBEsol with spin–orbit coupling against r²SCAN+rVV10": {"on_each_member's_sign": {"agree": 2, "disagree": 0}, "on_each_pair's_order": {"agree": 1, "disagree": 0}, "mean_difference": -0.558, "mean_absolute_difference_as_percent_of_the_mean_size": 33.3, "mean_absolute_difference_in_changes_between_members_as_percent_of_their_mean_size": 11.3}, "LDA against r²SCAN+rVV10": {"on_each_member's_sign": {"agree": 2, "disagree": 0}, "on_each_pair's_order": {"agree": 1, "disagree": 0}, "mean_difference": -0.505, "mean_absolute_difference_as_percent_of_the_mean_size": 30.1, "mean_absolute_difference_in_changes_between_members_as_percent_of_their_mean_size": 12.7}, "HSE06 against r²SCAN+rVV10": {"on_each_member's_sign": {"agree": 2, "disagree": 0}, "on_each_pair's_order": {"agree": 1, "disagree": 0}, "mean_difference": 0.408, "mean_absolute_difference_as_percent_of_the_mean_size": 24.3, "mean_absolute_difference_in_changes_between_members_as_percent_of_their_mean_size": 2.0}}}]}